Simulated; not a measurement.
{"formula": "Li2TiVO4", "space_group": "P2/m", "property": "magnetocrystalline anisotropy and orbital moments", "method": {"name": "r²SCAN with spin–orbit coupling, in the projected form, by second variation", "program": "dft", "known_error": "On insulators with first-row d³ or high-spin d⁵ ions in our tests, it missed the measured anisotropy by up to 0.35 meV per magnetic atom. On eight of those in the DFT code, second variation missed by up to 0.13 meV, which was half of that crystal's measured value, and gave the wrong sign for one with a tiny anisotropy. r²SCAN has no unique form for spins that can tilt. On 60 random magnets with small cells, in the DFT code but with older PAW data and coarser k-meshes, the spin–orbit part in its multicollinear form, which we trust less, differed from the projected form's by a median of 21%, and had the other sign for 6. In the projected form, second variation came within 10% of self-consistent runs for 56 of the 58 of those that had both."}, "notes": ["These values belong to the calculated collinear order, which may well not be the real one, and another order would have others.", "Spin–orbit coupling is added to the collinear state by second variation. In r²SCAN the spin moments within atomic spheres are V ±1.83 μB. This calculation leaves out the U, so its moments and gap differ from the ground state's. Without spin–orbit coupling, and on a rough k-mesh, the gap is about 0.1 eV.", "The anisotropy is for 0 K, and includes the dipolar energy. We haven't tested the orbital moments against measurements.", "The remaining notes are on the crystal's structure and ground state.", "In our tests on oxides, the gap in r²SCAN with a U missed measured ones by 0.5 eV on average, and was about as often too wide as too narrow.", "r²SCAN+U can choose the wrong magnetic order, or give one to a crystal that really has none."], "caution": "Some of these results are doubtful; see the notes after them.", "structure": {"cell": {"a": 5.055, "b": 2.95, "c": 5.135, "beta": 108.31}, "sites": [["Li", "1a", 0, 0, 0], ["Li", "1e", 0.5, 0.5, 0], ["Ti", "1f", 0, 0.5, 0.5], ["V", "1g", 0.5, 0, 0.5], ["O", "2m", 0.2287, 0, 0.7301], ["O", "2n", 0.2417, 0.5, 0.2636]], "relaxed_in": "r²SCAN+U (U = 1.4 eV on Ti and 1 eV on V)", "starting_structure": "a calculated one from the Materials Project"}, "values": {"anisotropy_constant_MJ_per_m3": 0.038, "anisotropy_energy_meV_per_magnetic_atom": 0.017, "easy_axis": "[4 0 −3]", "hard_axis": "b", "direction_is_clear_of_the_known_error": false, "orbital_moments_μB": {"spins along [4 0 −3]": {"V": -0.025}, "spins along [0.88 0 1]": {"V": -0.023}}}, "ground_state": {"method": "r²SCAN+U", "program": "dft", "energy_above_hull_meV_per_atom": 18, "magnetic_order": "antiferromagnetic", "kind_of_order_is_decided_in_this_method": false}, "notes_on_the_results": {"notes": ["In the calculated order, spins are opposed in all of the V–V pairs at 2.95 Å. The real crystal's pattern can be another.", "The easiest direction comes out as [4 0 −3]. Spins along [0.88 0 1] cost 0.0172 meV per magnetic atom more, and along b, the hardest, 0.0371. The barrier between the first two is K = 0.0379 MJ/m³, to within about 0.0003 from the k-points and their smearing. K is less than semilocal functionals usually miss by in an insulator, so which direction is easier isn't settled.", "In meV per magnetic atom, the energy along [0.88 0 1] less that along [4 0 −3] is made of +0.0154 from spin–orbit coupling in second variation and +0.0018 from the dipolar fields between the atoms (without a sample's shape). Half the change in each element's spin–orbit energy is Li +0.0000, Ti +0.0081, V +0.0063, O +0.0011. That splits what two elements cause together equally between them, and would add up to the first part if second order were exact.", "Orbital moments are means over a site's atoms, projected on orthogonalised (Löwdin) atomic orbitals, in second variation, and positive where parallel to the atom's spin.", "The dipolar part is summed over the spin density of the run without spin–orbit coupling. It leaves out each atom's field on itself, taking an atom to be all the points that lie nearest to it. With touching spheres as the atoms, it would be +0.0015 meV per magnetic atom, in place of +0.0018.", "In its projected form, r²SCAN sees the spin density only along the direction that is being tested, so a tilt of the spins away from that direction has no exchange field.", "The finest k-mesh has 1,008 points, with a smearing of 0.05 eV. The directions are compared by their free energies at that smearing. The PAW data and the cutoff, of 594 eV, are the defaults of the DFT code.", "The remaining notes are on the crystal's structure and ground state.", "Another structure of this formula, one from the Materials Project in space group P-1, lies 16 meV per atom below the crystal.", "The magnetic order is undecided, since the lowest states are too close to rank with confidence.", "Against the structure on which the magnetic orders were first compared, the lowest one's relaxation strains the crystal by up to 2.0% and shifts atoms by up to 0.05 Å."]}, "run_times": {"this_property": ["r²SCAN single point (16 atoms, 126 k-points, spin-polarised): 28 s on 4 vCPUs (Intel Xeon).", "NumPy and SciPy, dipolar sum over the spin density: 12 s on 4 vCPUs (Intel Xeon).", "r²SCAN single point with force-theorem magnetic anisotropy, continued from the converged state (16 atoms, 126 k-points, 1,008-point k-mesh for the non-self-consistent bands, spin-polarised): 4.7 min on 4 vCPUs (Intel Xeon).", "Together these used 22 vCPU-minutes."]}}